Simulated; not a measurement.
{"property": "core-level binding energies and their shifts (XPS)", "surface": "bare rutile SnO₂(110)", "species": "SiMe3Cl (chlorotrimethylsilane), after a reaction on the surface. It is split into C3H9Si (bonded to the surface's O) and Cl (bonded to the surface's Sn). Within the adsorbate 1 Si–Cl bond opened.", "structure_from": "r²SCAN+rVV10 in our DFT code relaxed it, after a search with a learned potential. That search was for the whole adsorbate and met this product on the way, so other products may lie lower, and the barrier to it wasn't calculated. In that functional it lies at -2.69 eV from the clean slab and the free adsorbate.", "series": ["Core levels of the products of the adsorption of trimethylsilyl compounds, Me3SiX, on bare rutile SnO₂(110), changing the group X", "Core levels of the products of the adsorption of the methylchlorosilanes on bare rutile SnO₂(110), changing the number of Cl", "Core levels of the products of the adsorption of SiMe3Cl on bare oxides, changing the oxide", "Core levels of the products of the adsorption of SiMe3Cl on the bare (110) faces of rutile oxides, changing the metal", "Core levels of the products of the adsorption of SiMe3Cl on rutile SnO₂(110), changing how the surface is ended"], "slab": "The slab was cut from the bulk crystal, with 4 trilayers, of which the lowest 2 are held. Its back is bare and relaxed. Here its cell has 96 O, 48 Sn, Si, 3 C, 9 H and Cl in all, on 1.29 nm², which makes 0.78 of the added species per nm². Binding on this face changes with the number of layers. On the bare slab, split water is bound about 0.1 eV (6%) more weakly than with five or six.", "definition": "A binding energy is the energy that takes one electron out of that atom's core shell, with the other electrons relaxed and the nuclei held, as in the main line of an X-ray photoelectron spectrum (XPS). It counts from the clean face's vacuum level, with the substrate's own lines held where they are on the clean face, as spectra are aligned in practice. A measured spectrum counts from the sample's Fermi level, and so lies several eV lower, so it's the distances between the lines here, the substrate's included, that compare with one. A shift is this line less the other, so that a positive one is a higher binding energy. Its initial-state part is the change in the depth of the shell's Kohn–Sham level without a hole, and its final-state part is the rest, which is negative where the hole is better screened. Satellites, multiplets and vibrations are left out.", "method": "Plane-wave PAW DFT in VASP 6.6.1, in r²SCAN, HSE06 and PBEsol, all on that one structure, with a cutoff of 450 eV, real-space projectors, Gaussian smearing of 0.05 eV, the Γ point, and the Coulomb kernel cut off across the vacuum. The PAW files are O, Sn_d, Si_GW, C, H and Cl_GW. Each energy is the difference of two self-consistent total energies, with and without the hole (ΔSCF). The hole is spherical and has no spin, and the rest of the core is frozen. The runs have no spin. The electron leaves the slab. Our own classical correction turns the thin slab, with a hole in every cell, into a thick solid with one hole. It treats the hole as a charge in a layered dielectric (after Komsa and Pasquarello, Phys. Rev. Lett. 110, 095505, 2013), whose permittivity is the slab's own answer to a field in r²SCAN. With a hole the bands' fillings are held, with few or no empty bands, so VASP's warnings of too few bands and of their order are expected. The energy is minimised until a step gains under 3 meV, or for at most 16 steps (twice, if those still gain over 30), in PBEsol from the ground state's orbitals, and then in each other functional from the last one's. That aims at the state which grows out of the ground state, though where the hole pulls an empty level down, electrons can drift into it. Charges are Bader's, from critic2, and count the hole's own. They're only a rough guide to a shift, since a hole makes its atom's basin swell, and the border between two atoms of one element moves easily. So a species' gain of Bader electrons overstates what the hole draws from the slab, most of all where its atom is bonded to the surface. A bond here is a distance within about 0.4 Å of the sum of two covalent radii. For H that is 0.3 Å, so a line's fragment may be named without an H that bridges to the surface.", "scale": "The calculation gives only differences, so each functional is made to match one measured line of each element, which no shift depends on: Si 2p3/2 at 107.1 eV in SiH4 gas (our estimate from the 107.3 eV that Ozaki et al., 2016 give for Si 2p, which we take for the doublet's centre); Cl 2p3/2 at 207.39 eV in HCl gas (as given by Beach, 1985); C 1s at 290.84 eV in CH4 gas (as given by Wang and Chong, 2025); Sn 3d5/2 at 484.9 eV from the Fermi level in white tin (as given by the X-Ray Data Booklet), with HSE06 made to match r²SCAN on SnMe4 gas instead; O 1s at 539.9 eV in H2O gas (as given by Ozaki et al., 2016). ", "known_errors": "Our lab check was on OH, water and small molecules on oxides, half of them on TiO₂. r²SCAN missed 14 measured shifts between two lines of one element in one sample by 0.30 eV on average, or 11% of their mean size (HSE06 by 0.31 eV and PBEsol by 0.29 eV), and by 1.1 at most, and had the right sign in 14 of the 14 of 0.2 eV or more. It missed 4 distances between lines of unlike elements by 0.34 eV on average, or 0.16% (HSE06 by 0.26 eV and PBEsol by 0.53 eV), and by 0.5 at most. That met our own marks. It had no case like this one, with such a species on this sort of substrate, so these values' errors may be larger. The scale of Sn is set in a metallic crystal, and carries over to other materials less well. On such scales r²SCAN's binding energies of gases were off from measurements by -0.1 to +0.1 eV for Sn, -1.2 to -0.3 eV for Ti, -1.1 to -0.3 eV for Cr, +0.3 to +0.4 eV for Fe and +0.2 to +0.9 eV for Co (at most 0.3%), and no other element was tested. A distance between such a line and another element's has that error too, and shifts between like compounds should be surer. On the molecules by which we chose the PAW files, r²SCAN's shifts differed on average from those of all-electron PySCF, whose whole core relaxes, by 0.18 eV for Si (7%; 6 molecules; 0.11 eV in the final-state part alone), 0.09 eV for Cl (3%; 7 molecules; 0.03 eV in the final-state part alone), 0.05 eV for C (1%; 10 molecules; 0.03 eV in the final-state part alone), 0.03 eV for Sn (1%; 5 molecules; 0.17 eV in the final-state part alone) and 0.03 eV for O (2%; 8 molecules; 0.05 eV in the final-state part alone). In tests on a few insulators and semiconductors, a line moved by 0.03 eV on average and 0.16 at most with the holes twice as far apart, at the same coverage (21 holes, in PBEsol); by 0.03 eV on average and 0.10 at most with a thicker slab (9 holes, in PBEsol); by 0.01 eV on average and 0.08 at most with a finer k-mesh (15 holes, in PBEsol); by 0.03 eV on average and 0.13 at most with a cutoff of 600 eV and exact projectors (9 holes, in r²SCAN). Between our thin slabs of one compound, the distance of the substrate's own lines from each other varies by up to about 0.4 eV (0.7 in SrTiO₃). No shift of a surface species from a free molecule was checked against measurements, and such a one also has the error of the face's vacuum level. The lines are for this coverage, and include the field of the species in the other cells. In three PBEsol tests outside metals, a quarter of the coverage moved a line by 0.14 to 0.37 eV, or 14 to 27% of the species' change to the vacuum level. A line also depends on its structure: bonds 0.02 Å shorter moved one molecule's Hf 4f by 0.22 eV.", "substrate": {"about": "Its own lines are of a hole on one atom near the clean slab's middle, which is only 6 Å under its outermost atoms, moved by their initial-state shifts to the mean of that element's atoms there.", "binding_energy_eV": {"Sn 3d5/2": {"r²SCAN": 492.99, "HSE06": 493.2, "PBEsol": 492.61}, "O 1s": {"r²SCAN": 536.94, "HSE06": 537.0, "PBEsol": 536.83}}, "standard_deviation_of_those_atoms'_levels_in_r²SCAN_eV": {"Sn": 0.11, "O": 0.06}, "electronic_permittivity_in_the_slab's_middle_in_r²SCAN": 4.1, "change_of_the_vacuum_level_from_the_clean_face's_in_r²SCAN_eV": -0.51}, "lines": [{"line": "Si 2p3/2", "atom": "Si1", "which_is": "Si in C3H9Si, bonded to 3 C, and to O of the surface", "atoms_like_it_with_itself": 1, "bond_lengths_ang": {"C": [1.85, 1.85, 1.88], "surface O": [1.71]}, "height_over_the_clean_face's_outermost_heavy_atom_ang": 1.7, "binding_energy_eV": {"r²SCAN": 106.65, "HSE06": 106.73, "PBEsol": 106.5}, "shifts": [{"from": "free SiMe3Cl's Si bonded to 3 C and Cl", "eV": {"r²SCAN": -0.26, "HSE06": -0.22, "PBEsol": -0.39}, "initial-state_part_in_r²SCAN_eV": 0.76, "final-state_part_in_r²SCAN_eV": -1.02}], "in_r²SCAN": {"bader_charge_without_and_with_the_hole_e": [2.88, 2.15], "species'_gain_of_bader_electrons_with_the_hole": 0.26, "correction_for_the_hole's_images_already_included_eV": 3.24}}, {"line": "Cl 2p3/2", "atom": "Cl2", "which_is": "Cl, bonded to Sn of the surface", "atoms_like_it_with_itself": 1, "bond_lengths_ang": {"surface Sn": [2.37]}, "height_over_the_clean_face's_outermost_heavy_atom_ang": 1.0, "binding_energy_eV": {"r²SCAN": 204.27, "HSE06": 204.34, "PBEsol": 204.17}, "shifts": [{"from": "free SiMe3Cl's Cl bonded to Si", "eV": {"r²SCAN": -1.05, "HSE06": -0.96, "PBEsol": -1.15}, "initial-state_part_in_r²SCAN_eV": 0.56, "final-state_part_in_r²SCAN_eV": -1.61}], "in_r²SCAN": {"bader_charge_without_and_with_the_hole_e": [-0.6, 0.09], "species'_gain_of_bader_electrons_with_the_hole": 0.28, "correction_for_the_hole's_images_already_included_eV": 3.04}}, {"line": "C 1s", "atom": "C3", "which_is": "C in C3H9Si, bonded to 3 H and Si", "atoms_like_it_with_itself": 2, "bond_lengths_ang": {"H": [1.09, 1.09, 1.09], "Si": [1.85]}, "height_over_the_clean_face's_outermost_heavy_atom_ang": 2.5, "binding_energy_eV": {"r²SCAN": 289.47, "HSE06": 289.56, "PBEsol": 289.43}, "shifts": [{"from": "free SiMe3Cl's C bonded to 3 H and Si", "eV": {"r²SCAN": -0.67, "HSE06": -0.61, "PBEsol": -0.76}, "initial-state_part_in_r²SCAN_eV": 0.39, "final-state_part_in_r²SCAN_eV": -1.06}], "in_r²SCAN": {"bader_charge_without_and_with_the_hole_e": [-0.83, -1.45], "species'_gain_of_bader_electrons_with_the_hole": 0.13, "correction_for_the_hole's_images_already_included_eV": 3.35}}, {"line": "C 1s", "atom": "C4", "which_is": "C in C3H9Si, bonded to 3 H and Si", "atoms_like_it_with_itself": 1, "bond_lengths_ang": {"H": [1.09, 1.1, 1.1], "Si": [1.88]}, "height_over_the_clean_face's_outermost_heavy_atom_ang": 1.6, "binding_energy_eV": {"r²SCAN": 290.12, "HSE06": 290.22, "PBEsol": 289.98}, "shifts": [{"from": "free SiMe3Cl's C bonded to 3 H and Si", "eV": {"r²SCAN": -0.03, "HSE06": 0.05, "PBEsol": -0.21}, "initial-state_part_in_r²SCAN_eV": 1.21, "final-state_part_in_r²SCAN_eV": -1.24}], "in_r²SCAN": {"bader_charge_without_and_with_the_hole_e": [-0.76, -1.38], "species'_gain_of_bader_electrons_with_the_hole": 0.11, "correction_for_the_hole's_images_already_included_eV": 3.21}}, {"line": "Sn 3d5/2", "atom": "Sn5", "which_is": "surface Sn bonded to 5 O, and to Cl of the species", "atoms_like_it_with_itself": 1, "bond_lengths_ang": {"O": [2.08, 2.08, 2.1, 2.1, 2.11], "species Cl": [2.37]}, "height_over_the_clean_face's_outermost_heavy_atom_ang": -1.3, "doubt": "Its energy was slow to settle, probably as electrons drifted into a level that the hole pulls down. So every functional's value may include some or all of that transfer, and a measured line may be split, or lie higher. ", "binding_energy_eV": {"r²SCAN": 493.21, "HSE06": 493.41, "PBEsol": 492.82}, "shifts": [{"from": "the substrate's own line", "eV": {"r²SCAN": 0.22, "HSE06": 0.2, "PBEsol": 0.21}, "initial-state_part_in_r²SCAN_eV": 0.14, "final-state_part_in_r²SCAN_eV": 0.08}], "in_r²SCAN": {"bader_charge_without_and_with_the_hole_e": [2.47, 2.74], "correction_for_the_hole's_images_already_included_eV": 2.87}}, {"line": "O 1s", "atom": "O6", "which_is": "surface O bonded to 2 Sn, and to Si of the species", "atoms_like_it_with_itself": 1, "bond_lengths_ang": {"Sn": [2.12, 2.12], "species Si": [1.71]}, "height_over_the_clean_face's_outermost_heavy_atom_ang": 0.0, "binding_energy_eV": {"r²SCAN": 537.46, "HSE06": 537.49, "PBEsol": 537.37}, "shifts": [{"from": "the substrate's own line", "eV": {"r²SCAN": 0.52, "HSE06": 0.48, "PBEsol": 0.54}, "initial-state_part_in_r²SCAN_eV": 0.12, "final-state_part_in_r²SCAN_eV": 0.4}], "in_r²SCAN": {"bader_charge_without_and_with_the_hole_e": [-1.45, -0.88], "correction_for_the_hole's_images_already_included_eV": 3.0}}], "agreement_of_the_functionals": {"shifts_whose_sign_they_agree_on": 5, "shifts_whose_sign_they_disagree_on": 0, "other_shifts_within_0.1_eV_of_zero_in_one_or_more": 1, "their_mean_span": "0.14 eV, or 31% of the shifts' mean size"}, "clean_face's_top_atoms'_binding_energies_in_r²SCAN_eV": ["O bonded to 2 Sn, 0.0 Å deep: 535.38", "Sn bonded to 6 O, 1.2 Å deep: 492.40", "O bonded to 3 Sn, 1.3 Å deep: 537.41", "Sn bonded to 5 O, 1.6 Å deep: 493.82", "O bonded to 3 Sn, 2.6 Å deep: 536.42"], "structure": {"about": "In Å, with z along the outward normal. The atoms with lines are numbered, and the rest of the species and the slab's nearest atoms follow.", "cell_ang": [[11.709, 0.0, 0.0], [4.018, 10.997, 0.0], [0.0, 0.0, 27.0]], "atoms": ["Si1 0.00 0.00 0.00", "Cl2 2.23 -3.17 -0.65", "C3 -0.87 -1.39 0.85", "C4 -1.09 1.53 -0.06", "Sn5 2.26 -3.21 -3.02", "O6 0.30 -0.41 -1.64", "H -0.28 -2.30 0.80", "H -0.99 -1.13 1.90", "H -1.85 -1.61 0.43", "H -2.04 1.33 -0.55", "H -1.34 1.89 0.94", "H -0.57 2.37 -0.55", "C 1.60 0.37 0.85", "H 2.13 1.22 0.43", "H 1.39 0.56 1.91", "H 2.26 -0.50 0.80", "O 1.61 -5.18 -3.08", "O 4.33 -3.28 -3.08", "O 0.16 -3.07 -3.06", "O 2.85 -1.20 -3.06", "O 2.24 -3.19 -5.13", "Sn -1.03 -1.41 -2.96", "Sn 1.69 0.50 -2.96", "O -2.31 -2.24 -1.71", "O 2.92 1.41 -1.71", "O 0.31 -0.43 -4.24", "O -2.17 0.35 -3.00", "O 0.43 2.18 -3.00", "Sn -1.61 2.32 -3.23", "O -3.62 2.39 -2.92", "O -0.98 4.24 -2.92", "Sn -0.38 -5.02 -3.26", "Sn 4.87 -1.35 -3.26", "O 4.17 -5.94 -1.69", "Sn -4.22 0.47 -3.26"]}, "run_times": ["the ground state of a slab in VASP, in PBEsol and then r²SCAN and then HSE06, with its answer to a field (158 atoms): 4,005 s on 16 vCPUs (Intel Xeon).", "a core hole of a slab in VASP, in PBEsol and then r²SCAN and then HSE06, 6 runs (158 atoms): 3,229 to 4,718 s each on 16 vCPUs (AMD EPYC, Intel Xeon)."]}